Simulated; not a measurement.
{"formula": "Rb4ZnSb2", "space_group": "R-3m", "property": "relaxed structure and formation energy", "method": {"name": "r²SCAN+rVV10", "program": "dft"}, "notes": ["A learned potential took the relaxation's first steps, and DFT finished it. No distortion of lower symmetry was looked for, except any that an order of spins or orbitals brings, so the crystal may be unstable against one.", "The values with spin–orbit coupling rest on a further run, with no atom moved. All the others leave it out.", "The hull is built from a list of measured and predicted phases of these elements, in the same method. Most of those were relaxed by a learned potential and then loosely by DFT, which in a few left the potential's cell as it was.", "A label such as Rb1 counts that element's sites, in the structure's order.", "The formation energy is relative to bcc Rb, hcp Zn and rhombohedral Sb.", "Without spin–orbit coupling, a narrow gap in r²SCAN+rVV10 of a compound of Sb, Te, Hg or Tl can be too wide as well as too narrow."], "structure": {"cell": {"a": 6.184, "c": 29.403}, "sites": [["Rb", "6c", 0, 0, 0.2081], ["Rb", "6c", 0, 0, 0.3755], ["Zn", "3a", 0, 0, 0], ["Sb", "6c", 0, 0, 0.0839]], "relaxed_in": "r²SCAN+rVV10", "before_relaxation": {"source": "a calculated one, made by putting other elements into a structure from the Materials Project or the Crystallography Open Database and relaxing it with the learned potential PET-OMat", "space_group": "R-3m", "cell": {"a": 6.318, "c": 29.741}, "sites": [["Rb", "6c", 0, 0, 0.2096], ["Rb", "6c", 0, 0, 0.3791], ["Zn", "3a", 0, 0, 0], ["Sb", "6c", 0, 0, 0.0844]]}}, "values": {"formation_energy_eV_per_atom": -0.536, "energy_above_hull_meV_per_atom": 8, "cohesive_energy_eV_per_atom": 2.05, "band_gap_eV": 1.16, "gap_is_direct": false, "least_direct_gap_eV": 1.23, "density_g_per_cm3": 3.33, "volume_Å3_per_atom": 46.37, "magnetic_order": "none", "formation_energy_with_spin_orbit_eV_per_atom": -0.537, "band_gap_with_spin_orbit_eV": 1.08, "least_direct_gap_with_spin_orbit_eV": 1.08, "dimensions_of_bonding": 3, "is_polar": false, "nearest_neighbours_Å": {"Zn–Sb": 2.47, "Rb–Sb": 3.65}, "neighbours": {"Rb1": "4 Sb (1 at 3.65 and 3 at 3.77 Å) and 6 Rb (3 at 4.32 and 3 at 4.33 Å)", "Rb2": "3 Sb at 3.78 Å, 3 Zn at 3.78 Å and 6 Rb (3 at 4.33 and 3 at 4.35 Å)", "Zn": "2 Sb at 2.47 Å (180° apart) and 6 Rb at 3.78 Å", "Sb": "1 Zn at 2.47 Å and 7 Rb (1 at 3.65, 3 at 3.77 and 3 at 3.78 Å)"}, "lowest_mixture_of_other_formulas": [{"formula": "Rb3Sb", "space_group": "Fm-3m", "share_of_atoms": 0.571, "formation_energy_eV_per_atom": -0.517, "structure_is_from": "the Materials Project"}, {"formula": "RbZnSb", "space_group": "P6_3/mmc", "share_of_atoms": 0.429, "formation_energy_eV_per_atom": -0.491, "structure_is_by_analogy": true}], "energy_above_that_mixture_meV_per_atom": -31}, "notes_on_the_results": {"notes": ["The crystal lies 8 meV per atom above another structure of this formula, one from our own calculations in space group C222_1. That structure has a formation energy of −0.544 eV per atom and 42.5 Å³ per atom, and is listed with 14 atoms in its primitive cell. On its own mesh of k-points, that structure's gap is 1.2 eV in r²SCAN+rVV10.", "The relaxed crystal is itself among the listed phases, one from OQMD.", "No moments survive from a start with parallel spins.", "The band gap is indirect, from the zone-boundary point k = (0.5, 0, 0.5) to Γ. The least direct gap lies at Γ. Here k is in the reciprocal axes of the conventional cell."], "on_the_method": {"known_error": "On compounds with a large volume per atom in our tests, it missed measured formation enthalpies by 0.06 eV per atom and volumes by 1.7% on average. Its competing phases and elements may have used any of our builds. Put on one zero, their energies agreed within 0.13 meV per atom in nine of ten, but about one magnetic run in fifty ended in another state."}}, "run_times": {"relaxation_and_ground_state": ["The learned potential PET-MAD, first guess at the structure, which DFT may not use (7 atoms): 12 s on 4 vCPUs (Intel Xeon).", "r²SCAN+rVV10 single point, 2 runs (7 atoms): 8 s (25 k-points) and 20 s (32 k-points, spin-polarised) on 4 vCPUs (Intel Xeon).", "r²SCAN+rVV10 relaxation (7 atoms, 32 k-points, 6 steps): 23 s on 4 vCPUs (Intel Xeon).", "r²SCAN+rVV10 relaxation (7 atoms, 108 k-points, 3 steps): 5 s on 16 vCPUs (AMD EPYC).", "r²SCAN+rVV10 single point with band energies, 2 runs (7 atoms, 32 k-points): 10 s (bands at 19 k-points) and 19 s (bands at 40 k-points) on 4 vCPUs (Intel Xeon).", "r²SCAN+rVV10+SOC single point with band energies (7 atoms, 25 k-points, bands at 9 k-points): 5 s on 16 vCPUs (AMD EPYC).", "Together these used 8.8 vCPU-minutes."]}}